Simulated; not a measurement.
{"formula": "CsReO4", "space_group": "Pnma", "property": "lattice thermal conductivity", "of": {"temperature_K": 600}, "method": {"name": "the phonons' Boltzmann equation with three-phonon, four-phonon and isotope scattering, and wave-like tunnelling between branches, on forces from r²SCAN", "program": "The DFT code, phono3py 4.13 and FourPhonon 1.3, with our own scripts for the force constants", "known_error": "In our tests near 300 K, some in PBEsol, crystals that were too anharmonic for this method or had imaginary modes came out at 0.3 to 4 times the measured value."}, "notes": ["The crystal is taken as perfectly ordered, and any mixing of its elements on one kind of site, as in a solid solution, would usually lower the conductivity, and greatly if their masses differ widely.", "An element's sites are numbered in the order in which the structure lists them.", "Wavevectors q are in the reciprocal axes of the conventional cell.", "The values leave out spin–orbit coupling.", "The remaining notes are on the crystal's structure and ground state.", "The gap in r²SCAN is typically 20 to 30% too narrow, by our tests."], "caution": "Some of these results are doubtful; see the notes after them.", "structure": {"cell": {"a": 5.719, "b": 6.04, "c": 14.295}, "sites": [["Cs", "4c", 0.0267, 0.25, 0.1286], ["Re", "4c", 0.4543, 0.25, 0.882], ["O", "4c", 0.1266, 0.25, 0.5187], ["O", "4c", 0.1615, 0.25, 0.9136], ["O", "8d", 0.0134, 0.0163, 0.6836]], "relaxed_in": "r²SCAN", "starting_structure": "a calculated one from the Materials Project"}, "values": {"conductivity_W_per_m_K": null}, "ground_state": {"method": "r²SCAN", "program": "dft", "energy_above_hull_meV_per_atom": 0, "magnetic_order": "none"}, "notes_on_the_results": {"notes": ["The conductivity isn't settled, since at 600 K the calculated widths of its phonons are on average 65.6% of their frequencies, counting none as over 100%, and we trust this perturbation theory only up to 8%. Without four-phonon scattering, whose calculated rates are unsure once they are so high, the mean width would be 13.2%. The fitted force constants give no imaginary phonon.", "The solution itself came to 1.45 W/(m K), as a mean over directions. That and the figures below may be far off, and count as no values. In our tests, crystals that were too anharmonic mostly came out at 0.4 to 0.9 times their measured conductivities, but CuI at 4 times. The force constants were fitted to the forces in 58 randomly displaced supercells, with Born charges found by perturbation theory with r²SCAN.", "By direction, the solution came to 1.38 W/(m K) along a, 1.54 along b and 1.41 along c.", "The heat capacity is 1.83 MJ/(m³ K). In displacements as large as classical thermal motion's, the cubic forces are 21% of the harmonic ones. The strongest bonds set that figure, which says little of a loosely held atom. Over all the modes, most of which carry little heat, the phonons' widths are on average 65.6% of their frequencies, and would be 13.2% without four-phonon scattering. Four-phonon collisions make 87% of the scattering of those that carry the heat.", "Half of the heat is carried by phonons below 22 cm⁻¹, and nine tenths below 331, in a spectrum that reaches 1000 and whose widest gap runs from 350 to 912. Half is carried by free paths of over 0.23 nm, in modes that hold 0.67% of the heat capacity. Half is carried by phonons that are faster than 1.1 km/s, and half by those that live longer than 0.20 ps. These medians follow whichever modes still carry the heat, so more scattering can raise them.", "By frequency, in steps of 50 cm⁻¹ from zero, the shares of the heat are 77, 8, 0, 0, 0, 0 and 9%, with 4% above 350. By branch, counted from the lowest at each wavevector, the first 6 carry 17, 21, 17, 5, 7 and 2%, and the other 66 together 33%.", "These are the 8 modes with the largest shares of the heat on this mesh of 243 wavevectors, each with its number of equivalent wavevectors, its frequency, speed and lifetime, and their joint share: branch 2 at q = (1/9, 0, 0), ×2, 9 cm⁻¹, 1.4 km/s, 3.2 ps, 6.9%; branch 3 at q = (0, 1/9, 0), ×2, 15 cm⁻¹, 2.3 km/s, 1.2 ps, 6.6%; branch 1 at q = (0, 0, 1/3), ×2, 8 cm⁻¹, 1.1 km/s, 2.9 ps, 5.0%; branch 5 at q = (1/9, 0, 1/3), ×4, 22 cm⁻¹, 2.0 km/s, 0.33 ps, 3.0%; branch 3 at q = (1/9, 0, 0), ×2, 13 cm⁻¹, 2.0 km/s, 0.68 ps, 3.0%; branch 2 at q = (0, 1/9, 1/3), ×4, 14 cm⁻¹, 1.3 km/s, 0.64 ps, 2.6%; branch 1 at q = (1/9, 1/9, 1/3), ×8, 12 cm⁻¹, 1.1 km/s, 0.50 ps, 2.5%; branch 2 at q = (0, 0, 1/3), ×2, 10 cm⁻¹, 1.2 km/s, 1.1 ps, 2.5%. The modes nearest Γ also stand for the longer waves that the mesh misses, so their shares, and those of the lowest frequencies, depend on the mesh. The four-phonon rates are sampled at random, so the lifetime and share of a mode that is scattered mostly that way can be far off.", "It would be 11% higher without four-phonon scattering, the same with one isotope of each element, and the same by relaxation times. Tunnelling between modes gives 99% of it, or 1.4 W/(m K), which is left out of the shares of the heat above. In grains of 100 nm, whose walls scatter every phonon, it is 1.45 W/(m K), or 100% as much. That includes 1.4 W/(m K) of tunnelling, which was calculated again with the walls' scattering added to the modes' widths. Of the heat in those grains, tunnelling aside, half is carried below 22 cm⁻¹ and nine tenths below 331, and the lowest three branches carry 54%. With tunnelling, the conductivity within such a grain is 1.38 W/(m K) along a, 1.54 along b and 1.41 along c. Tunnelling isn't calculated again for the mean values without four-phonon scattering and with one isotope of each element, but is held at 1.4 W/(m K).", "By the fitted force constants, the lowest optical mode at Γ is 20 cm⁻¹, moving the atoms mostly along b, with 51% of its kinetic energy on Re, 33% on Cs and 16% on O (10% on O3); and the lowest mode of the waves that double the cell, at q = (0, 0, 1/2), is 12 cm⁻¹, moving the atoms mostly along b, with 50% of its kinetic energy on Re, 34% on Cs and 17% on O. Under 40 cm⁻¹ the fit can be off by tens of cm⁻¹, and can hide a weak instability. A mode can be low because its atoms are heavy, so these shares needn't show which atom is held most loosely.", "At 600 K its phonons are strongly damped. Heat then also shifts their frequencies, which is left out, and can change the value by a third or more. The widths and the four-phonon share may be too high, and the conductivity too low, since the crystal has stiff bonds, with phonons up to 1000 cm⁻¹, and where such bonds swing, as in a molecular ion, this method can overstate four-phonon scattering.", "In its harmonic spectrum, by frozen waves, a mode at Γ or on the zone's boundary is too soft, beside the calculation's noise, to be sure of its frequency or that it's real."]}, "run_times": {"this_property": ["Drawing of randomly displaced supercells: 2 s on 4 vCPUs (AMD EPYC).", "r²SCAN single point, 54 runs: from 7 s (72 atoms, 3 k-points) to 38 s (120 atoms, 6 k-points) on 16 vCPUs (AMD EPYC), summing to 13 min.", "r²SCAN single point, 8 runs (72 atoms, 2 k-points): 15 to 26 s each on 4 vCPUs (AMD EPYC), summing to 2.8 min.", "r²SCAN DFPT permittivity and Born charges with their ground state (24 atoms, 18 k-points, further k-points of its own for the field's response): 15 s on 16 vCPUs (AMD EPYC).", "phono3py and FourPhonon, phonon Boltzmann transport with three-phonon scattering and randomly sampled four-phonon processes, after a fit of force constants to given forces (24 atoms, 243 three-phonon q-points): 5.1 min on 16 vCPUs (AMD EPYC).", "Together these used 5.2 vCPU-hours."]}}